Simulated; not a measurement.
{"material": "amorphous SiO₂/largely crystalline HfO₂ with an oxide layer of 75% Sr and 25% Eu", "family": "dipole layers between amorphous silica and largely crystalline hafnia", "design": {"dopant": "Eu", "codopant": "Sr", "share": 75}, "added_cations_1e14_per_cm2": {"Eu": 1.81, "Sr": 5.44}, "method": "Learned potentials made this structure. NEP89 quenched the two films, and PET-MAD relaxed them, and then, with every mass set to 25 u, melted the middle of the stack at 5000 K, held it at 3200 K for 4.5 ps, cooled it to 1400 K in 9 ps and then to 100 K, and relaxed it. r²SCAN in VASP at 420 eV (PAW, Γ point, dipole correction) then relaxed it for up to 12 steps, towards 0.12 eV/Å. Atoms tagged 0 stayed where the potentials put them, and those tagged 2 moved as one body. A threshold shift is the vacuum step of a blank, which is the same stack with a layer of HfO₂, less this stack's. The learned potential is poor for open 4f shells, so it melted Y in place of Eu, and only the DFT relaxation tells the two apart. There Eu is trivalent, with its 4f electrons held in the core, so their levels are left out of the gap. Our DFT code has no PAW file of Eu, Gd or Yb with 4f in the core, so VASP calculated these cells. The undoped ones are our DFT code's.", "check_against_measurements": "This method missed its check: for six elements, differences between mean shifts were 0.32 V off, where 0.25 was allowed and predicting no change gives 0.44. That supports a large change's direction, and not its size. The other quantities are unchecked. No measured shift was compared for Eu. Measured with Sr alone, in other stacks: the most negative of five caps of unknown dose (Kirsch et al., Applied Physics Letters, 2008), whose shifts were 0.25 to 0.6 V in size (Sivasubramani et al., VLSI Symposium 2007).", "limits": "There is no silicon channel, gate metal or fixed charge, and the layer was put at the interface by hand. The potentials have no explicit long-range electrostatics. PET-MAD's energies favour large dipoles more than r²SCAN's do, so it probably exaggerates differences between layers. The slab's free faces can set its gap. The melt's height is fixed by an assumed volume for each oxide, which the added thickness mostly repeats.", "note": "This is one small glass. Its step scatters from glass to glass by 0.6 to 1.2 V, depending on the layer, so only the mean of many is a prediction. A state's shares are of its weight inside VASP's PAW spheres, and another division would give other shares.", "zero_of_the_shifts": "The blank only adds HfO₂ to HfO₂, which should shift nothing, yet its vacuum step lies 0.26 ± 0.05 V from that of the stack with no layer, for an unknown cause. So the zero of these shifts is unsure by about that much, and those from the blank were mostly more negative than the measured ones.", "threshold_shift_of_all_cells_V": {"mean": -1.008, "standard_error": 0.083, "cells": 128, "mean_from_the_stack_with_no_layer": -0.743}, "r2SCAN": {"vacuum_step_hafnia_less_silica_eV": -1.197, "slab_gap_eV": 3.884, "highest_filled_state_shares": {"O": 0.95, "Si": 0.0, "Hf": 0.02, "Sr": 0.03, "Eu": 0.0}, "lowest_empty_state_shares": {"O": 0.14, "Si": 0.0, "Hf": 0.86, "Sr": 0.0, "Eu": 0.0}, "threshold_shift_V": 0.052, "largest_force_left_eV_per_angstrom": 0.404, "dopants": {"Eu": {"effective_coordination_number": 4.55, "oxygen_bond_angstrom": 2.263, "share_of_its_oxygens_on_Si": 0.7, "share_of_its_oxygens_on_Hf": 0.3}, "Sr": {"effective_coordination_number": 5.12, "oxygen_bond_angstrom": 2.539, "share_of_its_oxygens_on_Si": 0.65, "share_of_its_oxygens_on_Hf": 0.42}}, "Si_O_Si_bridges": 40, "oxygens_on_one_Si": 16, "O_O_bonds": 0}, "structure_from_the_learned_potentials": {"cell_angstrom": [10.5, 10.5, 29.0], "elements": "O O O O O O O O O Si O O Si Si O Si Si Si O O O O O O O Si O O O O O Si O O O O O O O O O O Si Si Si O Si O O O Si O O O Si Si O O Si Si Si O Si O Si Si O O Si O Si Si O Hf O O Hf Hf Hf O O Hf Hf O O O O Hf O O O O Hf Hf Hf Hf Hf O O O O Hf Hf O O O Hf O Hf O O O Hf Hf O O Hf O O Hf O Hf O O O Hf Hf O O O O O O Hf O O O O O O O O O O Sr O Sr Eu O O O Eu Sr O Sr O O O Sr Sr O", "tags": "01101110110101000101001000100111001000011100110111111101000100000100111121112212122111121122111111222112222212221121222222121221111122122212111111111111111111111", "positions_angstrom": [[2.528, 2.356, 7.645], [4.015, 8.864, 9.375], [8.03, 1.541, 12.653], [9.384, 2.866, 5.372], [1.255, 3.7, 11.976], [1.155, 4.852, 14.456], [9.353, 0.409, 10.273], [5.701, 1.542, 8.03], [4.613, 1.662, 10.284], [2.427, 8.384, 9.546], [9.777, 0.232, 5.642], [2.238, 7.486, 10.841], [1.121, 2.605, 8.419], [9.078, 0.566, 11.87], [4.651, 5.591, 5.102], [5.046, 5.304, 8.257], [5.757, 1.38, 6.417], [10.101, 9.65, 9.557], [10.267, 6.33, 7.458], [0.096, 1.15, 12.282], [6.161, 8.542, 7.76], [0.676, 4.146, 8.262], [5.263, 2.069, 12.723], [8.3, 8.687, 6.09], [2.06, 7.514, 8.243], [2.782, 2.344, 6.026], [0.007, 3.96, 16.635], [6.246, 7.569, 5.317], [6.214, 5.723, 7.225], [9.484, 8.293, 10.252], [3.117, 6.471, 13.942], [1.546, 6.458, 14.445], [2.756, 3.814, 5.338], [6.211, 10.37, 5.943], [7.164, 2.634, 10.146], [10.495, 1.789, 7.577], [9.468, 9.701, 8.096], [2.093, 6.323, 5.933], [4.251, 1.66, 5.804], [2.729, 1.587, 12.126], [1.196, 2.056, 9.932], [4.411, 10.075, 12.127], [6.706, 8.83, 6.263], [8.045, 3.649, 5.959], [4.302, 1.09, 11.775], [6.995, 4.039, 12.614], [3.29, 5.213, 5.921], [6.801, 0.654, 16.409], [1.251, 9.586, 9.605], [5.212, 6.549, 9.342], [1.287, 3.794, 15.692], [5.398, 4.036, 9.205], [6.801, 2.546, 14.77], [6.681, 8.596, 10.301], [1.117, 7.121, 6.972], [6.797, 2.542, 13.119], [1.428, 1.684, 5.378], [7.371, 4.934, 5.13], [9.78, 4.975, 8.224], [1.254, 2.165, 11.569], [6.162, 5.963, 5.619], [6.855, 2.518, 5.982], [9.676, 9.382, 6.526], [8.59, 4.231, 7.398], [10.389, 1.69, 5.946], [5.517, 8.202, 9.216], [3.717, 4.89, 7.451], [0.492, 8.458, 6.28], [5.83, 1.886, 16.005], [9.204, 5.186, 9.7], [5.785, 2.376, 9.417], [8.082, 8.28, 11.17], [3.544, 9.091, 23.898], [3.532, 4.347, 18.215], [1.685, 3.633, 18.727], [5.335, 5.452, 18.159], [1.795, 2.691, 23.467], [1.795, 7.94, 23.465], [10.242, 4.179, 18.608], [7.047, 6.65, 23.834], [1.645, 8.618, 18.935], [3.544, 5.276, 22.367], [5.295, 7.939, 23.466], [0.205, 10.199, 16.314], [10.347, 2.752, 20.034], [2.584, 6.098, 18.036], [6.996, 5.517, 20.21], [0.048, 0.026, 22.367], [9.635, 8.047, 18.407], [8.593, 5.456, 18.232], [0.043, 3.841, 23.891], [5.294, 9.406, 22.078], [1.82, 1.888, 19.827], [5.304, 1.46, 19.832], [5.36, 6.909, 19.687], [0.118, 9.776, 18.286], [6.979, 4.185, 18.492], [5.11, 8.209, 18.077], [0.046, 6.652, 23.834], [3.546, 1.401, 23.84], [1.796, 4.155, 22.076], [6.874, 9.501, 17.784], [3.542, 9.48, 18.611], [8.797, 9.41, 22.074], [1.797, 1.428, 21.886], [8.798, 6.681, 21.88], [8.795, 2.689, 23.46], [0.046, 9.093, 23.892], [8.662, 1.493, 19.749], [7.042, 3.84, 23.887], [5.292, 1.427, 21.88], [7.046, 1.4, 23.831], [8.687, 6.879, 19.679], [2.046, 6.834, 19.769], [5.295, 6.678, 21.882], [6.868, 2.8, 19.901], [5.293, 2.69, 23.461], [8.794, 4.158, 22.073], [8.8, 1.43, 21.878], [0.044, 5.275, 22.365], [1.798, 6.677, 21.882], [7.045, 0.023, 22.365], [0.034, 0.273, 20.154], [3.545, 3.842, 23.893], [1.897, 0.736, 18.2], [7.044, 5.275, 22.365], [3.545, 0.024, 22.371], [0.104, 5.757, 20.049], [5.141, 0.253, 18.294], [7.422, 8.416, 16.367], [3.601, 5.439, 20.236], [3.474, 0.34, 20.287], [1.798, 9.404, 22.074], [8.796, 7.942, 23.462], [7.034, 0.285, 20.28], [3.545, 6.65, 23.837], [0.045, 1.4, 23.837], [5.292, 4.156, 22.071], [3.706, 8.021, 20.128], [7.046, 9.091, 23.891], [3.8, 2.766, 19.508], [2.818, 4.001, 16.288], [1.374, 7.142, 15.862], [7.099, 8.068, 19.551], [2.728, 8.638, 12.776], [8.642, 2.89, 18.134], [3.315, 3.696, 13.56], [7.266, 4.835, 10.682], [8.706, 0.148, 18.22], [5.793, 3.046, 17.216], [1.234, 2.321, 15.035], [2.389, 0.734, 16.062], [3.905, 7.133, 16.227], [3.224, 9.375, 16.61], [9.097, 1.617, 15.962], [8.48, 9.539, 12.236], [4.328, 1.645, 15.485], [0.579, 7.24, 13.401], [0.329, 5.981, 11.378], [9.606, 8.002, 15.528], [7.962, 6.79, 11.718]]}, "structure_after_r2SCAN": {"cell_angstrom": [10.5, 10.5, 29.0], "elements": "O O O O O O O O O Si O O Si Si O Si Si Si O O O O O O O Si O O O O O Si O O O O O O O O O O Si Si Si O Si O O O Si O O O Si Si O O Si Si Si O Si O Si Si O O Si O Si Si O Hf O O Hf Hf Hf O O Hf Hf O O O O Hf O O O O Hf Hf Hf Hf Hf O O O O Hf Hf O O O Hf O Hf O O O Hf Hf O O Hf O O Hf O Hf O O O Hf Hf O O O O O O Hf O O O O O O O O O O Sr O Sr Eu O O O Eu Sr O Sr O O O Sr Sr O", "tags": "01101110110101000101001000100111001000011100110111111101000100000100111121112212122111121122111111222112222212221121222222121221111122122212111111111111111111111", "positions_angstrom": [[2.528, 2.356, 7.645], [4.019, 8.862, 9.389], [7.982, 1.564, 12.605], [9.384, 2.866, 5.372], [1.228, 3.767, 12.082], [1.242, 4.899, 14.683], [9.391, 0.446, 10.264], [5.701, 1.542, 8.03], [4.6, 1.719, 10.317], [2.422, 8.378, 9.548], [9.777, 0.232, 5.642], [2.268, 7.431, 10.814], [1.121, 2.605, 8.419], [9.068, 0.625, 11.856], [4.651, 5.591, 5.102], [5.046, 5.304, 8.257], [5.757, 1.38, 6.417], [10.102, 9.664, 9.56], [10.267, 6.33, 7.458], [0.062, 1.251, 12.295], [6.161, 8.542, 7.76], [0.676, 4.146, 8.262], [5.235, 2.154, 12.786], [8.3, 8.687, 6.09], [2.06, 7.514, 8.243], [2.782, 2.344, 6.026], [0.05, 4.536, 17.017], [6.246, 7.569, 5.317], [6.214, 5.723, 7.225], [9.474, 8.317, 10.257], [3.351, 6.339, 14.204], [1.742, 6.48, 14.582], [2.756, 3.814, 5.338], [6.211, 10.37, 5.943], [7.167, 2.628, 10.147], [10.495, 1.789, 7.577], [9.468, 9.701, 8.096], [2.093, 6.323, 5.933], [4.251, 1.66, 5.804], [2.718, 1.682, 12.161], [1.197, 2.138, 9.962], [4.446, 10.167, 12.17], [6.706, 8.83, 6.263], [8.045, 3.649, 5.959], [4.281, 1.179, 11.82], [6.989, 4.058, 12.685], [3.29, 5.213, 5.921], [6.747, 0.735, 16.694], [1.251, 9.577, 9.605], [5.214, 6.551, 9.34], [1.266, 4.03, 16.087], [5.4, 4.032, 9.192], [6.863, 2.432, 14.802], [6.668, 8.573, 10.328], [1.117, 7.121, 6.972], [6.799, 2.551, 13.163], [1.428, 1.684, 5.378], [7.371, 4.934, 5.13], [9.78, 4.975, 8.224], [1.24, 2.248, 11.604], [6.162, 5.963, 5.619], [6.855, 2.518, 5.982], [9.676, 9.382, 6.526], [8.59, 4.231, 7.398], [10.389, 1.69, 5.946], [5.523, 8.208, 9.219], [3.717, 4.89, 7.451], [0.492, 8.458, 6.28], [5.905, 2.005, 16.132], [9.229, 5.192, 9.712], [5.782, 2.377, 9.422], [8.088, 8.314, 11.195], [3.518, 9.295, 24.234], [3.422, 4.565, 18.619], [1.635, 3.765, 19.096], [5.284, 5.54, 18.508], [1.769, 2.894, 23.804], [1.77, 8.143, 23.802], [10.226, 4.38, 18.985], [7.021, 6.854, 24.171], [1.647, 8.832, 19.338], [3.518, 5.479, 22.704], [5.269, 8.142, 23.803], [0.178, 10.201, 16.705], [10.322, 2.925, 20.402], [2.476, 6.306, 18.4], [6.979, 5.687, 20.553], [0.023, 0.23, 22.703], [9.683, 8.188, 18.86], [8.557, 5.646, 18.566], [0.017, 4.045, 24.228], [5.268, 9.61, 22.415], [1.782, 2.026, 20.163], [5.271, 1.603, 20.184], [5.356, 7.039, 20.026], [0.113, 9.95, 18.671], [6.981, 4.319, 18.667], [5.127, 8.332, 18.43], [0.02, 6.856, 24.17], [3.521, 1.605, 24.177], [1.77, 4.359, 22.412], [6.864, 9.651, 18.14], [3.56, 9.608, 18.973], [8.772, 9.614, 22.411], [1.772, 1.632, 22.222], [8.773, 6.884, 22.216], [8.769, 2.892, 23.797], [0.02, 9.297, 24.228], [8.647, 1.686, 20.079], [7.016, 4.043, 24.224], [5.266, 1.631, 22.216], [7.02, 1.604, 24.168], [8.628, 7.018, 20.067], [2.003, 7.052, 20.138], [5.269, 6.882, 22.219], [6.813, 2.948, 20.065], [5.268, 2.893, 23.798], [8.769, 4.362, 22.409], [8.775, 1.634, 22.215], [0.019, 5.478, 22.702], [1.772, 6.881, 22.219], [7.02, 0.227, 22.702], [0.027, 0.47, 20.511], [3.519, 4.046, 24.23], [1.848, 0.895, 18.524], [7.018, 5.479, 22.702], [3.519, 0.228, 22.708], [0.062, 5.926, 20.426], [5.134, 0.395, 18.65], [7.493, 8.504, 16.821], [3.537, 5.613, 20.577], [3.445, 0.509, 20.626], [1.772, 9.607, 22.41], [8.771, 8.146, 23.799], [7.018, 0.488, 20.632], [3.519, 6.854, 24.174], [0.02, 1.604, 24.174], [5.267, 4.36, 22.408], [3.711, 8.161, 20.463], [7.02, 9.295, 24.228], [3.803, 2.909, 19.758], [2.809, 4.173, 16.677], [1.571, 7.21, 15.981], [7.082, 8.234, 19.923], [3.166, 8.34, 12.735], [8.725, 3.056, 18.445], [3.294, 3.692, 13.803], [7.272, 4.859, 10.71], [8.689, 0.305, 18.589], [6.12, 3.283, 17.181], [1.016, 2.49, 15.626], [2.382, 0.822, 16.357], [3.952, 7.22, 16.552], [3.232, 9.466, 17.013], [9.092, 1.632, 16.294], [8.46, 9.601, 12.201], [4.35, 1.82, 15.716], [0.959, 7.257, 13.42], [0.291, 6.042, 11.478], [9.7, 7.749, 16.298], [8.02, 6.834, 11.786]]}, "run_times": ["melt and quench of 2 cells with the learned potential PET-MAD, 64 runs (161 atoms): 1,931 to 5,747 s each on 4 vCPUs (AMD EPYC, Intel Xeon).", "r²SCAN relaxation in VASP, 128 runs (161 atoms): 1,063 to 5,224 s each on 16 vCPUs (AMD EPYC, Intel Xeon).", "HSE06 single point in VASP, 4 runs (161 atoms): 1,303 to 2,457 s each on 16 vCPUs (AMD EPYC, Intel Xeon)."]}